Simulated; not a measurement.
{"material": "amorphous SiO₂ on monolayer MoTe₂", "family": "amorphous insulators on monolayer channels", "design": {"channel": "MoTe2", "host": "Si", "guest": null, "share": 0.2, "nitrogen": 0}, "what": "one periodic stack of amorphous SiO₂ and monolayer MoTe₂, with two interfaces", "formula": "Mo12H8O110Si53Te24", "method": "A stack is periodic, with one perfect trigonal prismatic sheet of 12 formula units between the two faces of a film of the insulator. The film was melted and quenched alone by the learned potential PET-MAD, with every mass set to 25 u, and four hydrogens on each face, which extra anions balance (two H₂O in an oxide). Restraints kept it within 21 Å, the anions apart, and each hydrogen on an anion near its face. That potential, with D3's dispersion, laid the sheet on the film and set the stack's height. Then r²SCAN+rVV10 relaxed its atoms for up to about eight steps at Γ, and r²SCAN at one other k-point lined up the sheet and the film's middle by the potentials at their atoms. The insulator's edges are medians over 6 cells of the glass alone, which PET-MAD quenched and r²SCAN relaxed. They are from PBE0 with 1/ε∞ of exact exchange, in one snapshot of PET-MAD's zero-point and 300 K vibrations. The sheet is cut from the 2H crystal, as r²SCAN+rVV10 relaxes that. Its edges are the free sheet's in HSE06, each moved as spin–orbit coupling moves r²SCAN's. The code is our DFT code, but for the crystal, the spin–orbit shifts and the glass's ε∞, which are VASP's.", "check_against_measurements": {"summary": "This method failed its check, against 20 barriers for holes by photoemission on MoS₂ and WS₂ of one or more layers. A change of insulator was 1.31 eV off (root mean square), where 0.5 was allowed and predicting no change gives 1.28. The values were 1.0 eV off, and the worst, one each of TiO₂ and ZnO, 2.5 eV. Three changes of channel on silica were 0.95 eV off, against 0.57. Six conduction edges by internal photoemission were from 0.4 eV too low to 1.4 eV too high. These figures are from before hydrogen was tethered to the anions in the melt. The channel's gap, which the barrier for electrons subtracts, is unchecked, as are the density, the permittivity and the bonds.", "properties": {}}, "caveats": ["The barriers rest on the dipoles of the film's faces, which the potential and the assumed amount of hydrogen set, and the standard errors leave that out. The potential feels no long-range field, and nothing keeps a film unpolarised. So a stack's barriers are for the film's middle, between faces whose own can differ by 2 eV. An insulator that is grown on a sheet may meet it quite differently, and its screening of the sheet's gap isn't included.", "A stack has a gap if r²SCAN gives it over 0.3 eV at its one k-point. The others are averaged in, and the mean is unsound if they are the majority.", "By our own rule, a cell is partly crystallised if its cations' strongest Bragg peak is over half a perfect crystal's. Glassy ones have 0.15 to 0.4 of it, and some lie between.", "The hybrid's gaps of these glasses can miss those of real films by about 2 eV either way. Silica's is 9.9 eV against a measured 8.9 (Afanas'ev and Stesmans, 2000).", "The quick quench leaves defects in some films, such as molecules of water, or silicon with under four anions."], "against_photoemission": "In this design's estimate for four sheets, against channels of more than one layer, the insulator's conduction edge over the channel's valence edge is 0.44 eV below one group's measured value.", "this_stack": {"electron_barrier_ev": 2.075, "hole_barrier_ev": 6.382, "r2scan_gap_at_one_k_point_ev": 1.506}, "mean_of_all_stacks": {"electron_barrier_ev": 2.482, "hole_barrier_ev": 5.974, "percent_with_a_gap": 100.0}, "partly_crystallised": false, "strongest_bragg_peak_of_the_cations": 0.155, "closest_pair_across_without_hydrogen": {"atoms": "Te–O", "angstrom": 2.89}, "hydrogens_on_no_anion": 0, "oxygens_with_two_or_more_hydrogens": 0, "silicons_with_under_four_anions": 0, "quench_ps": 13.8, "structure_from_learned_potential": {"lattice_angstrom": [[12.271, 0.0, 0.0], [-6.135, 10.627, 0.0], [0.0, 0.0, 28.109]], "sites_fractional": [["Mo", 0.1725, 0.6752, 0.0607], ["Te", 0.8385, 0.3405, 0.9965], ["Te", 0.8394, 0.3416, 0.1239], ["Mo", 0.3396, 0.0086, 0.0606], ["Te", 0.0061, 0.6746, 0.9961], ["Te", 0.0054, 0.6747, 0.1245], ["Mo", 0.1729, 0.175, 0.0602], ["Te", 0.8394, 0.8407, 0.9956], ["Te", 0.8399, 0.8437, 0.1236], ["Mo", 0.3393, 0.5078, 0.0609], ["Te", 0.0082, 0.1766, 0.995], ["Te", 0.0055, 0.1742, 0.1236], ["Mo", 0.5077, 0.8434, 0.0609], ["Te", 0.173, 0.5081, 0.997], ["Te", 0.1718, 0.5078, 0.1244], ["Mo", 0.5044, 0.3404, 0.0607], ["Te", 0.1726, 0.0076, 0.9964], ["Te", 0.1721, 0.0078, 0.1241], ["Mo", 0.6722, 0.6772, 0.0604], ["Te", 0.339, 0.3412, 0.9965], ["Te", 0.3388, 0.3406, 0.1246], ["Mo", 0.8419, 0.009, 0.0583], ["Te", 0.505, 0.6755, 0.9966], ["Te", 0.5061, 0.676, 0.1248], ["Mo", 0.6727, 0.1738, 0.0606], ["Te", 0.3398, 0.8421, 0.9969], ["Te", 0.34, 0.8425, 0.1247], ["Mo", 0.8399, 0.5087, 0.0604], ["Te", 0.5059, 0.1743, 0.9965], ["Te", 0.5066, 0.1744, 0.1248], ["Mo", 0.0059, 0.841, 0.0602], ["Te", 0.6716, 0.5088, 0.9981], ["Te", 0.6717, 0.5096, 0.1232], ["Mo", 0.0059, 0.3413, 0.06], ["Te", 0.6729, 0.0084, 0.9961], ["Te", 0.6762, 0.0092, 0.1243], ["O", 0.8405, 0.9734, 0.3098], ["Si", 0.805, 0.4132, 0.2531], ["Si", 0.0764, 0.976, 0.5522], ["Si", 0.2111, 0.5383, 0.449], ["O", 0.0778, 0.7311, 0.8623], ["O", 0.065, 0.1384, 0.2701], ["O", 0.2059, 0.5948, 0.6476], ["Si", 0.054, 0.0862, 0.4234], ["O", 0.5013, 0.1309, 0.4236], ["O", 0.3503, 0.2013, 0.4034], ["O", 0.1046, 0.8918, 0.5159], ["O", 0.2181, 0.1923, 0.6645], ["O", 0.439, 0.3856, 0.4594], ["O", 0.2221, 0.4663, 0.495], ["O", 0.4397, 0.864, 0.8428], ["Si", 0.7343, 0.3712, 0.3628], ["O", 0.0962, 0.9929, 0.3125], ["O", 0.6859, 0.9872, 0.8237], ["O", 0.7457, 0.4498, 0.8946], ["O", 0.5197, 0.4528, 0.89], ["Si", 0.6094, 0.9975, 0.7094], ["O", 0.5211, 0.9172, 0.7549], ["Si", 0.9162, 0.4397, 0.4402], ["O", 0.9585, 0.891, 0.5872], ["Si", 0.4229, 0.5638, 0.3869], ["O", 0.8742, 0.1478, 0.5322], ["O", 0.44, 0.466, 0.3532], ["O", 0.1364, 0.2787, 0.7325], ["O", 0.87, 0.6338, 0.5517], ["Si", 0.9061, 0.6083, 0.6047], ["Si", 0.8224, 0.8837, 0.5798], ["Si", 0.2463, 0.489, 0.6357], ["O", 0.9518, 0.5153, 0.2427], ["O", 0.0629, 0.9586, 0.4311], ["Si", 0.1915, 0.1272, 0.2847], ["O", 0.2031, 0.0736, 0.5794], ["Si", 0.4598, 0.8166, 0.3463], ["Si", 0.6581, 0.1344, 0.2428], ["Si", 0.3599, 0.5388, 0.7758], ["Si", 0.1346, 0.2829, 0.789], ["O", 0.4355, 0.0382, 0.5889], ["Si", 0.3132, 0.822, 0.438], ["O", 0.7659, 0.3379, 0.6843], ["O", 0.1566, 0.1745, 0.811], ["O", 0.4401, 0.6765, 0.3526], ["O", 0.7104, 0.2312, 0.3718], ["O", 0.6181, 0.605, 0.6789], ["Si", 0.3972, 0.9967, 0.6435], ["Si", 0.5373, 0.0665, 0.4649], ["Si", 0.4456, 0.1911, 0.2794], ["Si", 0.4774, 0.2098, 0.3844], ["O", 0.284, 0.8522, 0.6424], ["O", 0.8993, 0.7867, 0.8754], ["O", 0.2692, 0.3158, 0.5452], ["O", 0.2886, 0.519, 0.5814], ["O", 0.2985, 0.5954, 0.7382], ["O", 0.357, 0.1426, 0.7974], ["O", 0.9314, 0.7209, 0.4626], ["O", 0.2159, 0.6851, 0.7999], ["O", 0.2706, 0.2582, 0.3145], ["O", 0.8318, 0.643, 0.6442], ["O", 0.4171, 0.6471, 0.8178], ["Si", 0.6373, 0.453, 0.8623], ["O", 0.7353, 0.8014, 0.8146], ["O", 0.0073, 0.4902, 0.8399], ["O", 0.6119, 0.0373, 0.2005], ["O", 0.1773, 0.2089, 0.4459], ["O", 0.7637, 0.4094, 0.308], ["O", 0.3757, 0.8413, 0.3852], ["O", 0.2901, 0.1679, 0.8851], ["O", 0.3026, 0.1187, 0.2556], ["Si", 0.0708, 0.8484, 0.4606], ["O", 0.3704, 0.508, 0.6639], ["Si", 0.3054, 0.2077, 0.5555], ["O", 0.8039, 0.9048, 0.5235], ["O", 0.6529, 0.0509, 0.5745], ["O", 0.8262, 0.0043, 0.6061], ["Si", 0.5382, 0.53, 0.4743], ["Si", 0.7492, 0.7097, 0.6548], ["Si", 0.3155, 0.4625, 0.5345], ["O", 0.1308, 0.3452, 0.6464], ["O", 0.7051, 0.134, 0.7318], ["O", 0.611, 0.9047, 0.3515], ["O", 0.9698, 0.0975, 0.68], ["Si", 0.5518, 0.9712, 0.8091], ["O", 0.8295, 0.8378, 0.6872], ["O", 0.6977, 0.0786, 0.2883], ["Si", 0.8433, 0.9736, 0.7014], ["O", 0.8172, 0.1076, 0.3731], ["O", 0.8463, 0.2342, 0.6179], ["O", 0.8612, 0.4865, 0.4836], ["O", 0.5283, 0.6098, 0.4294], ["O", 0.1564, 0.7067, 0.7104], ["Si", 0.9068, 0.0495, 0.506], ["O", 0.4191, 0.9272, 0.473], ["Si", 0.118, 0.6305, 0.8497], ["Si", 0.7212, 0.2719, 0.7354], ["O", 0.1421, 0.9625, 0.8381], ["O", 0.6485, 0.2544, 0.5996], ["O", 0.8245, 0.3406, 0.7784], ["Si", 0.5755, 0.1252, 0.5684], ["O", 0.7242, 0.4616, 0.2231], ["O", 0.8685, 0.4619, 0.6077], ["O", 0.4557, 0.3532, 0.6848], ["O", 0.2874, 0.6882, 0.4583], ["O", 0.5678, 0.1502, 0.5128], ["O", 0.5984, 0.3533, 0.3793], ["O", 0.4656, 0.5455, 0.5207], ["O", 0.2533, 0.4188, 0.8044], ["O", 0.0316, 0.1085, 0.3688], ["O", 0.9084, 0.0239, 0.8495], ["O", 0.9361, 0.763, 0.7949], ["Si", 0.4777, 0.4943, 0.6919], ["O", 0.9265, 0.0686, 0.4499], ["O", 0.008, 0.2878, 0.8053], ["Si", 0.3626, 0.2257, 0.6545], ["Si", 0.1094, 0.224, 0.6789], ["O", 0.4601, 0.5146, 0.749], ["O", 0.3839, 0.4777, 0.263], ["O", 0.4065, 0.2629, 0.5991], ["O", 0.5412, 0.095, 0.8184], ["Si", 0.2377, 0.1143, 0.8323], ["Si", 0.5094, 0.2022, 0.8003], ["Si", 0.3971, 0.3903, 0.3035], ["Si", 0.992, 0.0438, 0.3166], ["Si", 0.3468, 0.7177, 0.8372], ["Si", 0.7401, 0.0161, 0.3293], ["O", 0.2424, 0.6534, 0.8801], ["O", 0.3339, 0.1741, 0.5023], ["Si", 0.7962, 0.9548, 0.8111], ["O", 0.5439, 0.1666, 0.2517], ["O", 0.5869, 0.2575, 0.7509], ["O", 0.7805, 0.2762, 0.2359], ["O", 0.3712, 0.101, 0.6691], ["Si", 0.9682, 0.3928, 0.7938], ["Si", 0.3227, 0.2436, 0.4539], ["O", 0.5667, 0.3195, 0.8362], ["Si", 0.8329, 0.6009, 0.4953], ["Si", 0.8021, 0.1123, 0.5834], ["O", 0.6841, 0.5637, 0.4854], ["O", 0.4406, 0.142, 0.3331], ["O", 0.8672, 0.2897, 0.442], ["Si", 0.8077, 0.726, 0.8269], ["O", 0.1823, 0.8274, 0.4387], ["O", 0.2791, 0.503, 0.4067], ["Si", 0.1799, 0.616, 0.7439], ["O", 0.5169, 0.9998, 0.67], ["O", 0.4117, 0.8293, 0.294], ["O", 0.0537, 0.4838, 0.7508], ["Si", 0.7824, 0.322, 0.6275], ["Si", 0.1744, 0.7094, 0.6516], ["O", 0.7068, 0.5782, 0.8288], ["O", 0.7178, 0.7552, 0.6044], ["O", 0.7027, 0.9519, 0.6892], ["Si", 0.767, 0.1726, 0.4099], ["O", 0.0553, 0.6854, 0.6197], ["Si", 0.0256, 0.8223, 0.8427], ["O", 0.4906, 0.343, 0.2805], ["O", 0.6636, 0.0688, 0.4459], ["O", 0.8576, 0.9977, 0.759], ["O", 0.8571, 0.4691, 0.393], ["O", 0.0676, 0.5043, 0.4383], ["O", 0.0403, 0.0705, 0.5253], ["H", 0.6444, 0.4395, 0.2379], ["H", 0.3825, 0.551, 0.2745], ["H", 0.0121, 0.4901, 0.2505], ["H", 0.4734, 0.8763, 0.2698], ["H", 0.808, 0.5277, 0.9088], ["H", 0.8905, 0.9917, 0.8815], ["H", 0.3528, 0.2559, 0.8881], ["H", 0.5324, 0.5282, 0.9055]]}, "structure_after_r2scan": {"lattice_angstrom": [[12.271, 0.0, 0.0], [-6.135, 10.627, 0.0], [0.0, 0.0, 28.109]], "sites_fractional": [["Mo", 0.2364, 0.7348, 0.0603], ["Te", 0.905, 0.3969, 0.9957], ["Te", 0.9036, 0.3967, 0.1238], ["Mo", 0.4061, 0.0634, 0.0609], ["Te", 0.0713, 0.731, 0.9952], ["Te", 0.0701, 0.7303, 0.1255], ["Mo", 0.2362, 0.2339, 0.061], ["Te", 0.9042, 0.8993, 0.9954], ["Te", 0.9036, 0.8999, 0.1246], ["Mo", 0.4085, 0.5656, 0.0615], ["Te", 0.073, 0.2324, 0.9951], ["Te", 0.0696, 0.2307, 0.1254], ["Mo", 0.5673, 0.8955, 0.0606], ["Te", 0.2385, 0.5644, 0.9986], ["Te", 0.2368, 0.5648, 0.1235], ["Mo", 0.5663, 0.3932, 0.0613], ["Te", 0.2357, 0.0629, 0.9985], ["Te", 0.2352, 0.0626, 0.1235], ["Mo", 0.7361, 0.7384, 0.0601], ["Te", 0.4032, 0.3976, 0.9975], ["Te", 0.404, 0.3972, 0.1262], ["Mo", 0.9089, 0.0667, 0.0592], ["Te", 0.5683, 0.7312, 0.9956], ["Te", 0.5713, 0.7341, 0.126], ["Mo", 0.7363, 0.233, 0.0598], ["Te", 0.4034, 0.8983, 0.996], ["Te", 0.4034, 0.8972, 0.1256], ["Mo", 0.9097, 0.5655, 0.06], ["Te", 0.5679, 0.2297, 0.9962], ["Te", 0.5706, 0.2295, 0.1256], ["Mo", 0.0654, 0.8919, 0.0604], ["Te", 0.7367, 0.5662, 0.9998], ["Te", 0.739, 0.5683, 0.1222], ["Mo", 0.0682, 0.3937, 0.0603], ["Te", 0.7367, 0.0641, 0.997], ["Te", 0.7393, 0.0652, 0.1231], ["O", 0.8266, 0.9566, 0.3128], ["Si", 0.7806, 0.3812, 0.2495], ["Si", 0.0646, 0.9665, 0.5525], ["Si", 0.1951, 0.5234, 0.4473], ["O", 0.0702, 0.7286, 0.8597], ["O", 0.0516, 0.1181, 0.271], ["O", 0.194, 0.5864, 0.646], ["Si", 0.0437, 0.0781, 0.4234], ["O", 0.4833, 0.1128, 0.425], ["O", 0.336, 0.1856, 0.404], ["O", 0.0926, 0.8827, 0.5161], ["O", 0.2059, 0.1845, 0.6652], ["O", 0.4293, 0.3726, 0.4596], ["O", 0.2063, 0.4531, 0.4941], ["O", 0.4273, 0.8575, 0.8427], ["Si", 0.7159, 0.3473, 0.3607], ["O", 0.0784, 0.973, 0.3159], ["O", 0.6746, 0.9804, 0.8239], ["O", 0.73, 0.4429, 0.8958], ["O", 0.5094, 0.4541, 0.885], ["Si", 0.5994, 0.9909, 0.7098], ["O", 0.5113, 0.9125, 0.7552], ["Si", 0.8994, 0.4244, 0.4385], ["O", 0.9462, 0.881, 0.5875], ["Si", 0.4066, 0.5491, 0.3843], ["O", 0.8637, 0.1403, 0.533], ["O", 0.4227, 0.4502, 0.3512], ["O", 0.1249, 0.2765, 0.7317], ["O", 0.8576, 0.6233, 0.5506], ["Si", 0.8939, 0.5998, 0.6038], ["Si", 0.811, 0.8759, 0.5801], ["Si", 0.2343, 0.4802, 0.6345], ["O", 0.9283, 0.4851, 0.2433], ["O", 0.052, 0.9501, 0.4317], ["Si", 0.176, 0.1043, 0.2866], ["O", 0.1911, 0.0638, 0.5801], ["Si", 0.4476, 0.8055, 0.3452], ["Si", 0.638, 0.1029, 0.2434], ["Si", 0.3479, 0.5331, 0.7759], ["Si", 0.1219, 0.277, 0.7886], ["O", 0.4238, 0.029, 0.5897], ["Si", 0.3002, 0.809, 0.4373], ["O", 0.754, 0.3313, 0.6838], ["O", 0.145, 0.1679, 0.8083], ["O", 0.4222, 0.663, 0.3515], ["O", 0.6904, 0.2088, 0.3744], ["O", 0.6055, 0.5966, 0.6785], ["Si", 0.3854, 0.9882, 0.6443], ["Si", 0.5215, 0.0499, 0.4659], ["Si", 0.4284, 0.1653, 0.28], ["Si", 0.4613, 0.1902, 0.3843], ["O", 0.2722, 0.8437, 0.6429], ["O", 0.8902, 0.7814, 0.8755], ["O", 0.2573, 0.3061, 0.5454], ["O", 0.277, 0.5098, 0.5803], ["O", 0.287, 0.5887, 0.7373], ["O", 0.3467, 0.1375, 0.7967], ["O", 0.9203, 0.7126, 0.4624], ["O", 0.2046, 0.6773, 0.7995], ["O", 0.255, 0.2348, 0.3168], ["O", 0.819, 0.6346, 0.6432], ["O", 0.4065, 0.6421, 0.8172], ["Si", 0.628, 0.4493, 0.8614], ["O", 0.7237, 0.7937, 0.8157], ["O", 0.9957, 0.4843, 0.8394], ["O", 0.5892, 0.9891, 0.2088], ["O", 0.1667, 0.1997, 0.4468], ["O", 0.7403, 0.3735, 0.3055], ["O", 0.3641, 0.8304, 0.385], ["O", 0.2804, 0.171, 0.8834], ["O", 0.2842, 0.0932, 0.2574], ["Si", 0.06, 0.8396, 0.4605], ["O", 0.358, 0.499, 0.663], ["Si", 0.2931, 0.1978, 0.5558], ["O", 0.793, 0.8976, 0.524], ["O", 0.6416, 0.0416, 0.5754], ["O", 0.8159, 0.9967, 0.6067], ["Si", 0.5249, 0.5189, 0.4725], ["Si", 0.7367, 0.7013, 0.6546], ["Si", 0.3018, 0.4519, 0.5331], ["O", 0.1185, 0.3363, 0.6452], ["O", 0.6985, 0.1283, 0.7306], ["O", 0.5982, 0.8898, 0.3535], ["O", 0.9585, 0.0893, 0.6809], ["Si", 0.5406, 0.9653, 0.8099], ["O", 0.8175, 0.8293, 0.687], ["O", 0.6929, 0.0743, 0.2928], ["Si", 0.8314, 0.9649, 0.7022], ["O", 0.8039, 0.0901, 0.3768], ["O", 0.8346, 0.2261, 0.6183], ["O", 0.8473, 0.4767, 0.4813], ["O", 0.5123, 0.5948, 0.4272], ["O", 0.1432, 0.6962, 0.7097], ["Si", 0.8965, 0.0424, 0.5066], ["O", 0.4041, 0.91, 0.4743], ["Si", 0.1061, 0.6242, 0.8501], ["Si", 0.7099, 0.2642, 0.735], ["O", 0.1335, 0.9606, 0.8388], ["O", 0.6369, 0.2454, 0.5992], ["O", 0.8123, 0.3348, 0.7778], ["Si", 0.5633, 0.115, 0.5687], ["O", 0.7011, 0.4346, 0.2217], ["O", 0.8567, 0.4535, 0.607], ["O", 0.4435, 0.3451, 0.685], ["O", 0.2704, 0.6731, 0.4568], ["O", 0.5529, 0.1367, 0.5133], ["O", 0.5819, 0.3334, 0.3784], ["O", 0.4513, 0.535, 0.5188], ["O", 0.2398, 0.4134, 0.8041], ["O", 0.0206, 0.0997, 0.3692], ["O", 0.898, 0.0188, 0.8497], ["O", 0.9281, 0.7644, 0.7944], ["Si", 0.4649, 0.4862, 0.6919], ["O", 0.9175, 0.0613, 0.4508], ["O", 0.9944, 0.2799, 0.8047], ["Si", 0.35, 0.2173, 0.6551], ["Si", 0.0973, 0.2171, 0.6791], ["O", 0.4465, 0.5071, 0.7485], ["O", 0.3609, 0.4443, 0.2604], ["O", 0.3938, 0.2537, 0.5995], ["O", 0.5317, 0.0903, 0.8182], ["Si", 0.2281, 0.1118, 0.8317], ["Si", 0.499, 0.1969, 0.7996], ["Si", 0.3794, 0.3663, 0.303], ["Si", 0.9778, 0.0278, 0.3179], ["Si", 0.3358, 0.711, 0.838], ["Si", 0.7276, 0.0021, 0.3316], ["O", 0.2305, 0.6459, 0.8798], ["O", 0.3219, 0.1631, 0.503], ["Si", 0.7843, 0.9466, 0.8123], ["O", 0.5242, 0.1375, 0.2528], ["O", 0.5729, 0.2447, 0.7488], ["O", 0.7546, 0.2458, 0.23], ["O", 0.3581, 0.0922, 0.6694], ["Si", 0.9558, 0.3863, 0.7939], ["Si", 0.3115, 0.2315, 0.4539], ["O", 0.5605, 0.3195, 0.8323], ["Si", 0.8205, 0.5913, 0.4939], ["Si", 0.7911, 0.1042, 0.5839], ["O", 0.672, 0.5556, 0.4844], ["O", 0.4226, 0.1176, 0.3344], ["O", 0.8497, 0.2748, 0.4438], ["Si", 0.799, 0.7201, 0.8273], ["O", 0.1707, 0.8176, 0.4389], ["O", 0.2635, 0.4872, 0.4057], ["Si", 0.168, 0.6081, 0.7443], ["O", 0.506, 0.9931, 0.6706], ["O", 0.4039, 0.8242, 0.2934], ["O", 0.0422, 0.4754, 0.7505], ["Si", 0.7707, 0.3141, 0.6273], ["Si", 0.162, 0.7002, 0.6513], ["O", 0.7032, 0.5716, 0.8264], ["O", 0.7053, 0.7475, 0.6044], ["O", 0.6906, 0.9427, 0.6893], ["Si", 0.7512, 0.155, 0.4121], ["O", 0.043, 0.6772, 0.6193], ["Si", 0.0167, 0.8203, 0.8428], ["O", 0.4729, 0.3173, 0.2817], ["O", 0.6487, 0.0518, 0.4487], ["O", 0.8447, 0.988, 0.7596], ["O", 0.8394, 0.4482, 0.3906], ["O", 0.0511, 0.4883, 0.4366], ["O", 0.029, 0.0624, 0.5267], ["H", 0.6211, 0.4114, 0.2362], ["H", 0.3549, 0.5175, 0.2679], ["H", 0.9859, 0.4544, 0.2393], ["H", 0.4604, 0.8636, 0.2666], ["H", 0.7506, 0.4905, 0.9248], ["H", 0.8825, 0.9985, 0.883], ["H", 0.3427, 0.2587, 0.8876], ["H", 0.5136, 0.4959, 0.9146]]}, "definitions": "The barrier for holes is the channel's valence edge less the insulator's, and that for electrons is the insulator's conduction edge less the channel's. By our own rule, the glass's valence edge passes over one filled level for every 20 anions, which in oxides usually puts it 0.2 to 0.7 eV under the highest, and with nitrogen can put it further. Its conduction edge passes over up to as many empty levels that are spread over fewer than ten atoms.", "run_times": ["r²SCAN and HSE06 on the channel in our DFT code, 2 runs (3 to 12 atoms): 17 to 235 s each on 16 vCPUs (AMD EPYC, Intel Xeon).", "melt, quench and vibrations of the glass with PET-MAD, 6 runs (117 atoms): 2,438 to 2,602 s each on 4 vCPUs (AMD EPYC).", "r²SCAN relaxation of the glass in our DFT code, 6 runs (117 atoms): 114 to 294 s each on 16 vCPUs (AMD EPYC, Intel Xeon).", "levels of the glass in our DFT code, once with HSE06 and twice with dielectric-dependent PBE0, 6 runs (117 atoms): 205 to 374 s each on 16 vCPUs (AMD EPYC, Intel Xeon).", "melt and quench of the film with PET-MAD, 16 runs (171 atoms): 975 to 2,880 s each on 4 vCPUs (AMD EPYC, Intel Xeon).", "relaxation of the sheet on the film with PET-MAD and D3, 16 runs (207 atoms): 153 to 1,150 s each on 4 vCPUs (AMD EPYC, Intel Xeon).", "r²SCAN+rVV10 relaxation of the stack in our DFT code, 16 runs (207 atoms): 90 to 247 s each on 16 vCPUs (AMD EPYC, Intel Xeon)."]}